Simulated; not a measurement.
{"material": "amorphous SiO₂/largely crystalline HfO₂ with an oxide layer of Ac, at 3.6×10¹⁴ cations/cm²", "family": "thinner and thicker dipole layers between amorphous silica and largely crystalline hafnia", "design": {"dopant": "Ac", "codopant": null, "share": 50, "cations": 4}, "added_cations_1e14_per_cm2": {"Ac": 3.63}, "method": "Learned potentials made this structure. NEP89 quenched the two films, and PET-MAD relaxed them, and then, with every mass set to 25 u, melted the middle of the stack at 5000 K, held it at 3200 K for 4.5 ps, cooled it to 1400 K in 9 ps and then to 100 K, and relaxed it. r²SCAN at 500 eV (PAW, Γ point, dipole correction) then relaxed it for up to 12 steps, towards 0.12 eV/Å. Atoms tagged 0 stayed where the potentials put them, and those tagged 2 moved as one body. The undoped stacks' and crystalline oxides' values were calculated beforehand in the DFT code, with the same PAW files. A threshold shift is the vacuum step of a blank, which is the same stack with a layer of HfO₂, less this stack's. The blank's layer has as many cations as this one. What HSE06 adds to the blank is taken from a blank with eight. No cell was tested for whether bonds still join the silica to the hafnia.", "check_against_measurements": "At this dose the method failed its check. With La, Al and Y, mean shifts from the blank were 0.165 V off, where predicting no shift gives 0.166, though the three came out in the measured order. From the stack with no layer, which wasn't the check's zero, they were 0.05 V off. The measured values were interpolated or scaled from other doses, and the other elements and quantities are unchecked at this one. No measured shift was compared for Ac.", "limits": "There is no silicon channel, gate metal or fixed charge, and the layer was put at the interface by hand. The potentials have no explicit long-range electrostatics. PET-MAD's energies favour large dipoles more than r²SCAN's do, so it probably exaggerates differences between layers. The slab's free faces can set its gap. The melt's height is fixed by an assumed volume for each oxide, which the added thickness mostly repeats.", "note": "This is one small glass. Its step scatters from glass to glass by 0.6 to 1.2 V, depending on the layer, so only the mean of many is a prediction. A state's shares are as the DFT code divides it among the atoms, and another division would give other shares.", "zero_of_the_shifts": "The blank only adds HfO₂ to HfO₂, which should shift nothing, yet its vacuum step lies 0.21 ± 0.05 V from that of the stack with no layer, for an unknown cause. So the zero of these shifts is unsure by about that much, and those from the blank were mostly more negative than the measured ones.", "threshold_shift_of_all_cells_V": {"mean": -0.321, "standard_error": 0.074, "cells": 128, "mean_from_the_stack_with_no_layer": -0.108}, "r2SCAN": {"vacuum_step_hafnia_less_silica_eV": -1.715, "slab_gap_eV": 3.756, "highest_filled_state_shares": {"Si": 0.02, "O": 0.95, "Hf": 0.01, "Ac": 0.02}, "lowest_empty_state_shares": {"Si": 0.0, "O": 0.39, "Hf": 0.61, "Ac": 0.0}, "threshold_shift_V": 0.394, "largest_force_left_eV_per_angstrom": 0.087, "dopants": {"Ac": {"effective_coordination_number": 4.94, "oxygen_bond_angstrom": 2.53, "share_of_its_oxygens_on_Si": 0.5, "share_of_its_oxygens_on_Hf": 0.73}}, "Si_O_Si_bridges": 40, "oxygens_on_one_Si": 16, "O_O_bonds": 0}, "structure_from_the_learned_potentials": {"cell_angstrom": [10.5, 10.5, 28.0], "elements": "Si Si O O O O Si Si O Si Si Si O O Si O O O O O Si Si Si O Si Si O O Si Si O Si O O O O O Si Si O O O O O O O O O O O Si O Si O O O Si O O O Si O O O O O O O O Si Si O O O O O Hf Hf Hf O O O Hf O O O O O Hf O Hf O Hf O O O O Hf O O Hf O Hf Hf Hf O O Hf Hf O Hf O O O O O Hf O O O O O Hf Hf Hf O Hf O Hf O O O O O O Hf O O O O O Hf O Hf O Ac Ac O O O O Ac O Ac", "tags": "1110111010001000001010101001111100010000111001100100101001011110011001011121111112121222212121211222122211121122221211122121211222111122222211211111111111", "positions_angstrom": [[4.602, 7.865, 15.393], [7.886, 1.206, 9.044], [1.956, 5.653, 9.518], [2.651, 1.291, 7.148], [7.431, 0.09, 15.417], [8.058, 1.396, 12.434], [3.866, 7.927, 12.554], [8.625, 1.405, 6.039], [8.416, 6.056, 11.311], [2.862, 2.906, 7.079], [1.826, 6.92, 8.432], [10.411, 3.842, 5.989], [4.71, 8.554, 13.9], [6.499, 3.457, 7.312], [7.624, 4.631, 7.356], [4.256, 3.054, 6.157], [7.015, 5.874, 6.532], [8.949, 10.359, 5.616], [7.415, 8.491, 12.506], [7.37, 8.236, 5.49], [9.151, 1.944, 11.38], [3.783, 0.12, 7.186], [2.632, 4.201, 9.934], [3.461, 9.398, 6.155], [8.392, 7.689, 11.443], [7.291, 8.768, 8.697], [8.755, 1.414, 7.682], [5.879, 0.952, 17.353], [7.847, 5.796, 14.788], [7.905, 4.731, 10.552], [5.8, 0.995, 13.486], [2.169, 1.388, 14.314], [2.096, 7.242, 5.285], [6.136, 8.044, 7.807], [7.091, 1.838, 5.553], [3.823, 4.136, 10.986], [9.135, 4.276, 6.902], [0.604, 6.722, 5.773], [6.324, 7.329, 6.343], [3.176, 3.6, 8.537], [3.286, 8.27, 16.252], [0.112, 1.628, 11.99], [6.829, 2.225, 9.704], [7.843, 4.937, 8.92], [9.776, 2.42, 5.407], [7.67, 8.048, 10.04], [1.798, 8.307, 9.347], [1.421, 3.504, 6.572], [3.222, 7.095, 7.608], [8.888, 3.524, 11.057], [3.409, 7.758, 6.13], [8.639, 8.682, 7.738], [5.656, 5.326, 12.603], [4.869, 7.239, 5.621], [3.766, 8.91, 11.195], [10.0, 7.893, 5.508], [8.78, 8.806, 6.089], [2.052, 0.306, 10.47], [7.026, 10.352, 8.944], [6.424, 4.512, 11.352], [1.58, 1.607, 11.342], [4.94, 4.115, 13.502], [2.56, 1.548, 12.694], [5.224, 0.85, 6.961], [3.758, 9.966, 8.647], [9.292, 5.229, 14.297], [2.398, 7.607, 13.072], [0.204, 5.249, 5.152], [0.657, 6.54, 7.39], [2.832, 9.452, 9.922], [5.748, 2.313, 6.44], [9.125, 1.017, 10.073], [3.454, 4.377, 16.895], [0.625, 3.904, 16.953], [7.862, 2.563, 22.842], [9.489, 9.98, 14.108], [2.048, 9.721, 16.983], [2.549, 2.698, 17.58], [10.242, 7.751, 18.567], [8.792, 0.244, 17.502], [1.093, 2.582, 19.152], [2.613, 6.067, 22.836], [10.472, 3.837, 15.092], [10.304, 2.566, 22.785], [5.83, 8.143, 16.53], [7.864, 6.061, 22.838], [2.606, 9.566, 22.84], [10.258, 7.818, 20.829], [9.009, 7.814, 22.415], [4.731, 6.575, 12.166], [6.422, 9.562, 21.315], [2.036, 10.386, 14.912], [9.01, 0.812, 22.417], [3.149, 2.484, 15.084], [7.535, 4.309, 21.026], [4.492, 6.269, 15.214], [8.281, 8.221, 18.097], [3.756, 0.814, 22.415], [5.008, 0.813, 20.831], [7.537, 0.81, 21.029], [9.594, 0.755, 15.602], [5.009, 7.812, 20.828], [3.756, 7.815, 22.412], [3.759, 4.315, 22.417], [7.457, 10.242, 13.412], [3.314, 9.356, 18.649], [0.666, 0.923, 17.028], [1.173, 6.067, 21.309], [4.494, 0.538, 18.774], [9.004, 2.719, 18.754], [6.422, 6.061, 21.314], [7.536, 7.814, 21.027], [5.008, 4.313, 20.832], [10.26, 0.814, 20.83], [3.24, 0.873, 17.138], [10.305, 6.066, 22.782], [3.416, 4.619, 14.925], [3.858, 2.442, 18.98], [1.552, 4.92, 14.434], [2.286, 7.818, 21.021], [2.288, 0.817, 21.024], [0.614, 9.592, 19.096], [6.422, 2.56, 21.315], [7.354, 6.493, 17.424], [1.17, 9.567, 21.31], [7.159, 4.924, 16.021], [10.113, 1.035, 18.773], [10.3, 9.567, 22.785], [1.173, 2.566, 21.312], [2.611, 2.566, 22.841], [6.848, 5.865, 13.546], [8.18, 7.187, 15.526], [6.146, 9.696, 19.166], [6.092, 6.209, 18.912], [5.047, 9.562, 22.783], [9.01, 4.311, 22.413], [5.053, 2.562, 22.789], [5.055, 6.066, 22.788], [7.858, 9.563, 22.848], [2.287, 4.316, 21.026], [1.04, 6.16, 19.14], [10.198, 4.264, 18.731], [10.259, 4.312, 20.827], [7.036, 9.739, 17.358], [0.561, 8.259, 16.82], [6.244, 2.337, 15.421], [0.274, 7.806, 13.955], [9.883, 8.063, 11.864], [0.644, 2.005, 14.549], [1.629, 2.986, 10.487], [8.784, 2.551, 15.4], [5.201, 2.23, 11.386], [9.092, 5.837, 18.191], [3.843, 7.008, 18.668]]}, "structure_after_r2SCAN": {"cell_angstrom": [10.5, 10.5, 28.0], "elements": "Si Si O O O O Si Si O Si Si Si O O Si O O O O O Si Si Si O Si Si O O Si Si O Si O O O O O Si Si O O O O O O O O O O O Si O Si O O O Si O O O Si O O O O O O O O Si Si O O O O O Hf Hf Hf O O O Hf O O O O O Hf O Hf O Hf O O O O Hf O O Hf O Hf Hf Hf O O Hf Hf O Hf O O O O O Hf O O O O O Hf Hf Hf O Hf O Hf O O O O O O Hf O O O O O Hf O Hf O Ac Ac O O O O Ac O Ac", "tags": "1110111010001000001010101001111100010000111001100100101001011110011001011121111112121222212121211222122211121122221211122121211222111122222211211111111111", "positions_angstrom": [[4.568, 8.184, 15.237], [7.883, 1.205, 9.03], [1.907, 5.676, 9.498], [2.651, 1.291, 7.148], [7.387, 0.422, 15.243], [8.022, 1.507, 12.392], [3.922, 8.046, 12.453], [8.625, 1.405, 6.039], [8.498, 6.098, 11.27], [2.862, 2.906, 7.079], [1.826, 6.92, 8.432], [10.411, 3.842, 5.989], [4.799, 8.779, 13.717], [6.499, 3.457, 7.312], [7.624, 4.631, 7.356], [4.256, 3.054, 6.157], [7.015, 5.874, 6.532], [8.949, 10.359, 5.616], [7.517, 8.57, 12.451], [7.37, 8.236, 5.49], [9.133, 1.982, 11.337], [3.783, 0.12, 7.186], [2.58, 4.244, 9.903], [3.461, 9.398, 6.155], [8.451, 7.741, 11.376], [7.291, 8.768, 8.697], [8.755, 1.414, 7.682], [5.852, 1.388, 17.154], [7.793, 6.157, 14.648], [7.942, 4.784, 10.535], [5.716, 1.108, 13.293], [2.119, 1.719, 14.126], [2.096, 7.242, 5.285], [6.136, 8.044, 7.807], [7.091, 1.838, 5.553], [3.729, 4.243, 10.987], [9.135, 4.276, 6.902], [0.604, 6.722, 5.773], [6.324, 7.329, 6.343], [3.176, 3.6, 8.537], [3.208, 8.613, 16.012], [0.097, 1.625, 11.911], [6.855, 2.264, 9.637], [7.843, 4.937, 8.92], [9.776, 2.42, 5.407], [7.599, 8.011, 10.026], [1.765, 8.33, 9.308], [1.421, 3.504, 6.572], [3.222, 7.095, 7.608], [8.922, 3.57, 11.026], [3.409, 7.758, 6.13], [8.639, 8.682, 7.738], [5.656, 5.464, 12.456], [4.869, 7.239, 5.621], [3.732, 9.012, 11.124], [10.0, 7.893, 5.508], [8.78, 8.806, 6.089], [2.01, 0.358, 10.382], [7.026, 10.352, 8.944], [6.432, 4.591, 11.268], [1.534, 1.671, 11.222], [4.898, 4.345, 13.412], [2.562, 1.742, 12.527], [5.224, 0.85, 6.961], [3.758, 9.966, 8.647], [9.288, 5.7, 14.189], [2.532, 7.638, 13.09], [0.204, 5.249, 5.152], [0.657, 6.54, 7.39], [2.776, 9.489, 9.87], [5.748, 2.313, 6.44], [9.109, 1.012, 10.063], [3.266, 4.776, 16.659], [0.494, 4.296, 16.685], [7.73, 3.024, 22.577], [9.431, 10.191, 13.981], [2.001, 10.1, 16.76], [2.425, 3.055, 17.279], [10.141, 8.186, 18.33], [8.767, 0.632, 17.269], [0.996, 3.038, 18.898], [2.48, 6.529, 22.57], [10.392, 4.178, 14.828], [10.171, 3.027, 22.52], [5.743, 8.554, 16.386], [7.732, 6.523, 22.572], [2.473, 10.028, 22.574], [10.125, 8.28, 20.563], [8.876, 8.276, 22.149], [4.784, 6.731, 11.98], [6.289, 10.024, 21.049], [1.969, 10.722, 14.719], [8.877, 1.273, 22.152], [3.046, 2.856, 14.891], [7.402, 4.771, 20.76], [4.508, 6.578, 15.153], [8.198, 8.648, 17.885], [3.623, 1.275, 22.15], [4.876, 1.274, 20.565], [7.405, 1.272, 20.764], [9.562, 1.083, 15.346], [4.876, 8.273, 20.563], [3.624, 8.277, 22.147], [3.626, 4.776, 22.151], [7.376, 10.346, 13.31], [3.239, 9.744, 18.406], [0.647, 1.372, 16.795], [1.04, 6.529, 21.044], [4.412, 0.952, 18.501], [8.912, 3.156, 18.514], [6.29, 6.523, 21.048], [7.404, 8.275, 20.762], [4.876, 4.774, 20.566], [10.127, 1.275, 20.564], [3.202, 1.238, 16.869], [10.172, 6.528, 22.517], [3.327, 5.007, 14.695], [3.729, 2.843, 18.697], [1.467, 5.239, 14.194], [2.154, 8.279, 20.755], [2.155, 1.278, 20.758], [0.525, 10.042, 18.864], [6.289, 3.021, 21.05], [7.259, 6.912, 17.231], [1.037, 10.028, 21.044], [7.174, 5.28, 15.907], [10.043, 1.485, 18.509], [10.168, 10.028, 22.519], [1.04, 3.027, 21.046], [2.478, 3.028, 22.575], [6.832, 6.027, 13.39], [8.0, 7.604, 15.321], [6.058, 10.132, 18.948], [6.015, 6.619, 18.733], [4.914, 10.024, 22.517], [8.877, 4.772, 22.147], [4.92, 3.024, 22.523], [4.922, 6.528, 22.523], [7.725, 10.024, 22.582], [2.154, 4.777, 20.76], [0.948, 6.595, 18.891], [10.099, 4.699, 18.458], [10.126, 4.773, 20.561], [6.982, 10.161, 17.155], [0.484, 8.663, 16.599], [6.22, 2.672, 15.143], [0.306, 8.025, 13.842], [9.95, 8.163, 11.684], [0.595, 2.334, 14.309], [1.536, 3.042, 10.368], [8.742, 2.877, 15.114], [5.135, 2.3, 11.245], [9.008, 6.294, 17.99], [3.727, 7.345, 18.403]]}, "run_times": ["melt and quench of 2 cells with the learned potential PET-MAD, 64 runs (154 atoms): 1,925 to 4,629 s each on 4 vCPUs (AMD EPYC, Intel Xeon).", "r²SCAN relaxation, 128 runs (154 atoms): 229 to 1,231 s each on 16 vCPUs (AMD EPYC, Intel Xeon).", "HSE06 single point, 4 runs (154 atoms): 626 to 1,275 s each on 16 vCPUs (AMD EPYC)."]}